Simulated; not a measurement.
{"formula": "YScI6", "space_group": "C2", "property": "refractive index and optical absorption", "method": {"name": "r²SCAN with spin–orbit coupling, by independent particles, with the shift that would give HSE06's gap without the coupling, and without excitons, local fields or phonons", "program": "dft", "known_error": "In our tests it missed 15 measured gaps of compounds of Tl, Pb or Bi by 0.4 eV on average, mostly too low, and eight refractive indices were 4% too high."}, "notes": ["Each transition is smeared by 0.1 eV, which limits how well an onset is placed.", "Local fields would lower the index and the absorption most for light polarised perpendicular to its layers. In our tests on four layered semiconductors, that index less the one within the layers was 0.2 to 0.6 too high, so a large birefringence may be half the real one, and a small one many times too small or of the wrong sign.", "The onsets share the error of HSE06's gap. In our tests on 150 semiconductors to which it gave 1 to 4 eV, HSE06 missed the measured gap by 0.3 eV on average, and was up to about 1 eV too narrow in ionic ones.", "The remaining notes are on the crystal's structure and ground state.", "The gap of a halide in r²SCAN+rVV10 is typically 25 to 35% too narrow, by our tests.", "With spin–orbit coupling a gap in r²SCAN+rVV10 is usually too narrow, so it needn't be nearer the real one than the gap without."], "structure": {"cell": {"a": 7.346, "b": 12.72, "c": 7.336, "beta": 109.39}, "sites": [["Y", "2a", 0, 0, 0], ["Sc", "2a", 0, 0.333, 0], ["I", "4c", 0.2369, 0.1729, 0.2494], ["I", "4c", 0.2378, 0.3343, 0.7556], ["I", "4c", 0.2433, 0.4912, 0.2467]], "relaxed_in": "r²SCAN+rVV10", "starting_structure": "a guess, made by putting other elements into another crystal's structure, and relaxing or resizing it with learned potentials"}, "values": {"refractive_index_at_long_wavelengths": 2.14, "electronic_permittivity": 4.6, "refractive_index_at_589_nm": 2.27, "refractive_index_at_589_nm_by_polarisation": {"nearly perpendicular to the ab plane": 2.22, "along b": 2.3, "at 3° from a": 2.3}, "birefringence_at_long_wavelengths": 0.05, "birefringence_at_589_nm": 0.074, "abbe_number": 10, "onset_of_direct_absorption_at_1_per_μm_eV": 3.08, "onset_above_band_gap_eV": 0.24, "onset_of_direct_absorption_at_10_per_μm_eV": 3.27, "direct_absorption_at_589_nm_per_μm": 0, "efficiency_of_an_ideal_solar_cell_0.5_μm_thick_by_direct_absorption_percent": 3.5}, "ground_state": {"method": "r²SCAN+rVV10", "program": "dft", "energy_above_hull_meV_per_atom": 7, "magnetic_order": "none"}, "notes_on_the_results": {"notes": ["Every transition is moved up by 0.70 eV, which without the coupling would make the least direct gap 3.14 eV, as in HSE06. The coupling narrows r²SCAN's least direct gap by 0.11 eV, to 2.33 eV, which the shift makes 3.03 eV. It narrows r²SCAN's band gap by 0.30 eV, and the same change turns the 3.14 eV in HSE06 into 2.84 eV.", "The polarisations' onsets lie close together: their spread, from where one reaches 1 per μm to where all do, is 0.03 eV.", "Up to 10 eV, the mean ε₂, smoothed by 0.1 eV, has peaks of 4.8 at 4.7 eV, 4.4 at 6.2 eV and 5.3 at 8.7 eV.", "Sunlight (AM1.5G) offers 2.8 mA/cm² above the band gap of 2.84 eV, of which a film 500 nm thick on a mirror, with no reflection at its front, absorbs 1.5 by direct transitions. With only the radiative loss of a perfect absorber with that gap, a film's efficiency would be 3.5%.", "Without the coupling, by the same functional and shift, absorption would reach 1 per μm at 3.32 eV, which is 0.18 eV above its band gap of 3.14 eV; the index at 589 nm would be 2.26; the Abbe number would be 11.5; a film's efficiency would be 2.2%."]}, "run_times": {"this_property": ["r²SCAN single point, 2 runs (8 atoms): 19 s (3×3×3 k-mesh) and 37 s (5×5×5 k-mesh) on 4 vCPUs (Intel Xeon).", "r²SCAN single point with band energies (8 atoms, 3×3×3 k-mesh, bands at 84 k-points): 14 s on 16 vCPUs (Intel Xeon).", "r²SCAN single point with band energies (8 atoms, 3×3×3 k-mesh, bands at 28 k-points): 29 s on 4 vCPUs (Intel Xeon).", "HSE06 single point with band energies (8 atoms, 3×3×3 k-mesh, bands at 8 k-points): 37 s on 16 vCPUs (Intel Xeon).", "r²SCAN+SOC single point with band energies (8 atoms, 3×3×3 k-mesh, with a search for the band edges over many further k-points): 15 s on 16 vCPUs (Intel Xeon).", "r²SCAN+SOC single point with independent-particle optics (8 atoms, 36 k-points, 972-point k-mesh for the optics, 254 bands): 9.9 min on 16 vCPUs (Intel Xeon).", "r²SCAN single point with independent-particle optics (8 atoms, 36 k-points, 972-point k-mesh for the optics, 127 bands): 4.0 min on 16 vCPUs (Intel Xeon).", "r²SCAN single point with independent-particle optics (8 atoms, 60 k-points, 30-point k-mesh for the optics, 127 bands, k·p interpolation between the k-points): 5.1 min on 4 vCPUs (Intel Xeon).", "Together these used 4.4 vCPU-hours."]}}